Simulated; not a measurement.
{"series": "on bare Mo(110): SiMe₃L dissociates at its bond to L", "what_changes": "the ligand L", "about": "These values are gathered from the members' own records, and the series may have further members that aren't given here. A pair of members is compared in the methods that have both. The methods disagree on it if two put it in opposite orders, each by more than any stated margin, and it's otherwise too close to tell if one is within that margin. Signs are counted likewise. A percentage is null where the mean size is within the margin. Agreement between methods doesn't show that they're right.", "quantities": [{"quantity": "the reaction energy, in eV", "methods_and_checks": ["Plane-wave PAW DFT on slabs in the DFT code, with no zero-point terms. A learned potential proposed the structures, r²SCAN+rVV10 converged them, and any other method is a single point on those. This sort of step missed our check against measurements. Against 10 barriers from the gas to the dissociation of H₂, CH₄ and NH₃ on elemental metals, derived from experiments, r²SCAN+rVV10 was off by 0.34 eV on average (55% of their mean size), and too low in 9. Of 24 differences over 0.3 eV between those cases, r²SCAN+rVV10 had the right sign in 24, and was off by 0.26 eV (35%) on average. Most of the references are for a rigid face, where ours relaxes. That of H₂ on Ru is on the way in from the gas, where ours is a later saddle. No precursor was checked. RPBE has no dispersion term, so can put a state that dispersion binds, as it does a large adsorbed molecule, far too high. The methods' agreement is therefore also counted without it."], "members": [{"member": "H", "r²SCAN+rVV10": -2.14, "rev-vdW-DF2": -1.86, "RPBE": -0.61}, {"member": "NMe₂", "r²SCAN+rVV10": -2.42, "rev-vdW-DF2": -2.15, "RPBE": -0.32}], "agreement": {"margin": 0.03, "all methods but RPBE": {"on_each_member's_sign": {"agree": 2, "disagree": 0}, "on_each_pair's_order": {"agree": 1, "disagree": 0}}, "all methods": {"on_each_member's_sign": {"agree": 2, "disagree": 0}, "on_each_pair's_order": {"agree": 0, "disagree": 1}}, "rev-vdW-DF2 against r²SCAN+rVV10": {"on_each_member's_sign": {"agree": 2, "disagree": 0}, "on_each_pair's_order": {"agree": 1, "disagree": 0}, "mean_difference": 0.275, "mean_absolute_difference_as_percent_of_the_mean_size": 12.1, "mean_absolute_difference_in_changes_between_members_as_percent_of_their_mean_size": 3.6}, "RPBE against r²SCAN+rVV10": {"on_each_member's_sign": {"agree": 2, "disagree": 0}, "on_each_pair's_order": {"agree": 0, "disagree": 1}, "mean_difference": 1.82, "mean_absolute_difference_as_percent_of_the_mean_size": 79.6, "mean_absolute_difference_in_changes_between_members_as_percent_of_their_mean_size": 203.6}}}]}